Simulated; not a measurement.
{"formula": "WMoTeSe2S", "space_group": "P3m1", "property": "optical response and colour of a metal", "method": {"name": "r²SCAN+rVV10", "program": "dft", "known_error": "In our tests on 21 metals, its reflectance near 633 nm missed the measured one by 4 percentage points in the median, but by 19 to 28 in copper, TiN and AuAl₂, and in an earlier test by 38 in VN."}, "notes": ["The spectrum is that of independent particles, without local fields or spin–orbit coupling. The free electrons' damping isn't calculated, but taken as 0.1 eV. The transitions between bands are smeared by 0.1 eV, and their lifetimes, which would smooth peaks and dips, are left out.", "A reflectance is a flat surface's at normal incidence, and the colour is that of its mirror reflection in daylight. They and ε are means over polarisations. The film is free-standing and has that mean ε, and the sunlight is AM1.5G. The sphere is far smaller than the wavelength, and a value for a range is a mean over photon energy.", "Local fields would change ε most for light polarised perpendicular to its layers."], "caution": "Some of these results are doubtful; see the notes after them.", "values": {"unscreened_plasma_energy_of_free_electrons_eV": null, "polarisation_of_plasmon_and_onset": "none, as they are those of the mean ε", "lowest_plasmon_eV": null, "interband_onset_eV": 1.11, "reflectance_percent": {"450 nm": 45, "550 nm": 43, "633 nm": 41, "650 nm": 41}, "permittivity_at_633_nm": {"ε1": 20, "ε2": 7.8}, "interband_ε2": {"0.5 eV": 0.02, "0.75 eV": 0.08, "1 eV": 0.29, "1.25 eV": 1.6, "1.5 eV": 4.0, "2 eV": 8.5, "3 eV": 15, "5 eV": 14}, "colour_CIELAB": {"L*": 71, "a*": -1, "b*": -2, "C*": 2}, "sunlight_absorbed_by_an_opaque_piece_percent": 60, "daylight_through_a_10_nm_film_percent": 29, "width_of_hyperbolic_range_eV": 0.0, "absorption_of_a_small_sphere_in_water_um2_per_um3": {"400 to 700 nm": 5.9, "700 to 1350 nm": 0.71}, "mean_interband_ε2_from_800_to_2500_nm": 1.2}, "structure": {"cell": {"a": 3.324, "c": 26.468}, "sites": [["W", "1a", 0, 0, 0], ["W", "1b", "1/3", "2/3", 0.2622], ["Mo", "1a", 0, 0, 0.5145], ["Mo", "1b", "1/3", "2/3", 0.7528], ["Te", "1a", 0, 0, 0.1908], ["Te", "1a", 0, 0, 0.3337], ["Se", "1a", 0, 0, 0.6905], ["Se", "1a", 0, 0, 0.8152], ["Se", "1b", "1/3", "2/3", 0.0626], ["Se", "1b", "1/3", "2/3", 0.9374], ["S", "1b", "1/3", "2/3", 0.4575], ["S", "1b", "1/3", "2/3", 0.5716]], "relaxed_in": "r²SCAN+rVV10", "starting_structure": "a calculated one from the Alexandria database"}, "ground_state": {"method": "r²SCAN+rVV10", "program": "dft", "energy_above_hull_meV_per_atom": 80, "magnetic_order": "none"}, "notes_on_the_results": {"notes": ["In this method it is a semimetal, whose few free carriers depend on how the Fermi level is smeared. Their plasma energy comes out about 0.5 eV (0.6 across c and 0.0 along c), which is too rough to count as a value, and the plasmon gets none either.", "Up to 8 eV, the mean ε₂ of the transitions between bands has local peaks of 16 at 2.7 eV and 15 at 4.2 eV. It first reaches 1 at 1.11 eV.", "At 633 nm, by axis, ε is 23 + 11i across c and 13 + 1.9i along c. Depending on the polarisation, it reflects 46% across c and 32% along c, a contrast of 14 points.", "Between 0.5 and 5 eV, a small sphere of it in water absorbs with its most prominent peak at 3.56 eV, where its cross-section for each volume is 16 μm² per μm³ and ε is 5.4 + 12i for the polarisation that absorbs most. By 5 eV that cross-section has risen further, to 35. The sphere's plasmon needs ε₁ near −3.5 and a small ε₂.", "From 4.58 eV to 5.89 eV, ε₁ is negative for one polarisation and positive for another, and that is the widest of several such stretches. But to count as hyperbolic it has to be larger in size than ε₂ in both, and no such range is 0.05 eV wide. Within that stretch it comes nearest at 5.72 eV, where ε is −2.5 + 10i across c and 2.1 + 13i along c.", "The remaining notes are on the crystal's structure and ground state.", "The crystal's relaxation moved far from the starting structure.", "Another structure of this formula, one from the Materials Project in space group P3m1 too but with its atoms arranged differently, lies 34 meV per atom below the crystal.", "The ground state's bands, in r²SCAN+rVV10, touch or overlap only slightly, and that functional can close a real gap."]}, "run_times": {"this_property": ["r²SCAN+rVV10 single point with independent-particle optics (12 atoms, 338 k-points, 175 bands, k·p interpolation between the k-points): 52 s on 16 vCPUs (AMD EPYC)."]}}